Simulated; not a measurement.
{"formula": "CaTa4Se8", "space_group": "R-3m", "property": "Bader charges", "method": {"name": "r²SCAN, with Bader's analysis of the density", "program": "our DFT code", "known_error": "In our tests on over 100 crystals, our DFT code's and VASP's mean charges of an element differed by 0.01 e in the median, and by about 0.3 e at most, in perchlorates, where our DFT code's match a calculation with all the electrons."}, "notes": ["Sites are numbered by element in the order of the structure's list, and are given only where an element's atoms differ by 0.05 e or more.", "A Bader charge is not an oxidation state: in a salt it's usually smaller, and in an alloy it also counts how the atoms share the space.", "Our own script averages the atoms' charges, and gives any maximum of the density on a bond between two like atoms of a non-metal or metalloid to those atoms.", "Electrons between the atoms, as in an electride, count as an atom's unless the density has a maximum there.", "The values leave out spin–orbit coupling."], "values": {"mean_charges_e": {"Ca": 1.51, "Ta": 1.65, "Se": -1.01}, "charges_of_unlike_sites_e": {"Se1": -0.92, "Se2": -1.04}, "mean_basin_volumes_Å3": {"Ca": 14.2, "Ta": 13.9, "Se": 30.2}}, "structure": {"cell": {"a": 7.047, "c": 21.794}, "sites": [["Ca", "3a", 0, 0, 0], ["Ta", "3b", 0, 0, 0.5], ["Ta", "9d", 0.5, 0, 0.5], ["Se", "6c", 0, 0, 0.2413], ["Se", "18h", 0.1639, 0.8361, 0.5751]], "relaxed_in": "r²SCAN", "starting_structure": "a calculated one from the Alexandria database"}, "ground_state": {"method": "r²SCAN", "program": "our DFT code", "energy_above_hull_meV_per_atom": 105, "magnetic_order": "none"}, "run_times": {"this_property": ["Our DFT code, r²SCAN single point with Bader charges (13 atoms, 320 k-points): 76 s on 4 vCPUs (Intel Xeon)."]}}